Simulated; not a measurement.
{"formula": "LaBi2TaO7", "space_group": "Imma", "property": "band gap", "method": {"name": "HSE06, without phonons or spin–orbit coupling, but for the values that name the coupling", "program": "dft", "known_error": "In our tests on 25 oxides of early transition metals to which it gave 2 to 4 eV, HSE06 missed the measured gap, mostly an edge of absorption, by 0.4 eV on average, and was usually too wide."}, "notes": ["The change that spin–orbit coupling makes to the gap is from HSE06 made self-consistent with it.", "Coordinates of k are in the reciprocal axes of the conventional cell."], "structure": {"cell": {"a": 7.674, "b": 7.787, "c": 11.022}, "sites": [["La", "4c", 0.25, 0.25, 0.25], ["Bi", "4a", 0, 0, 0], ["Bi", "4d", 0.25, 0.25, 0.75], ["Ta", "4b", 0, 0, 0.5], ["O", "4e", 0, 0.25, 0.1284], ["O", "4e", 0, 0.25, 0.4725], ["O", "4e", 0, 0.25, 0.869], ["O", "16j", 0.1905, 0.0115, 0.6233]], "relaxed_in": "r²SCAN", "starting_structure": "a calculated one from the Materials Project"}, "values": {"band_gap_eV": 2.85, "gap_type": "indirect", "valence_top_at": "Γ", "conduction_bottom_at": "zone-boundary point k = (0.5, 0, 0.5)", "least_direct_gap_eV": 2.99, "least_direct_gap_at": "zone-boundary point k = (0.5, 0, 0.5)", "band_gap_with_spin_orbit_eV": 2.16, "least_direct_gap_with_spin_orbit_eV": 2.3}, "ground_state": {"method": "r²SCAN", "program": "dft", "energy_above_hull_meV_per_atom": 80, "band_gap_eV": 2.17, "band_gap_with_spin_orbit_eV": 1.51, "magnetic_order": "none"}, "run_times": {"this_property": ["HSE06 single point with band energies, 2 runs (22 atoms): 14 s (16 k-points, bands at 1 k-point) and 26 s (3×3×3 k-mesh, bands at 5 k-points) on 16 vCPUs (AMD EPYC).", "HSE06+SOC single point with band energies (22 atoms, 16 k-points, bands at 1 k-point): 58 s on 32 vCPUs (AMD EPYC).", "Together these used 42 vCPU-minutes."]}}